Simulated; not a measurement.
{"material": "monolayer PdSe₂ on Ir(100)", "family": "contacts to monolayer semiconductors", "design": {"channel": "PdSe2", "contact": "Ir", "face": "(100)"}, "system": "monolayer PdSe₂ on Ir(100)", "channel": "PdSe₂", "contact": "Ir", "contact_structure": "fcc", "contact_face": "(100)", "method": "One unstrained sheet on a slab of the contact, relaxed in r²SCAN+rVV10 by our DFT code, with 0.1 eV of Gaussian smearing, from a structure that the learned potential PET-MAD had chosen and relaxed. The free sheet's HSE06 band edges, with spin–orbit shifts from r²SCAN in VASP, are placed by the electrostatic potential at the sheet's innermost atoms. The values are the cells' weighted mean.", "check_against_measurements": {"summary": "Against published spectra of 18 monolayers on clean conductors (such as those of Bruix et al.), hole barriers were 0.20 eV off (root mean square, and 0.64 at worst), and the change from one channel to another 0.13 eV off, while three monolayer transistors' electron barriers (Xing et al. and Liu et al.) were 0.16 to 0.63 eV under the calculated ones. The change from one contact to another is much less sure: in those spectra it was 0.23 eV off, no better than predicting no change (0.20), and in devices, mostly of thicker flakes that were calculated as one sheet, it was 0.34 eV off against 0.42, a gain that rests on one laboratory's series, with only 5 of 14 large calculated changes measured at half their size or more. One more measured contact gave no result, as its relaxation didn't settle. A later comparison, with one spectrum each of MoSSe, WSSe, PtTe₂, phosphorene, arsenene and PbI₂ (such as that of Sakano et al.), was worse: their hole barriers were 0.38 eV off (0.73 for phosphorene), and a change of channel 0.41 eV, against 0.73 for predicting none. Beyond those, only the dichalcogenides of Mo and W, PtSe₂, InSe and GaSe were compared. The other properties, the metallic compounds and most of the other contacts weren't.", "properties": {"electron barrier": {"bar": "missed, with an error of 0.23 eV in a change of contact in spectra, against 0.20 for predicting no change, though it met the bar in devices and, over all the spectra, for a change of channel", "least_change_taken_as_resolved": "0.45 eV"}, "hole barrier": {"bar": "missed, with an error of 0.23 eV in a change of contact in spectra, against 0.20 for predicting no change, though it met the bar in devices and, over all the spectra, for a change of channel", "least_change_taken_as_resolved": "0.45 eV"}}, "failed": {"a barrier's change between two contacts, against spectra": "an error in a change of 0.23 eV, against a bar of 0.40 and 0.20 for predicting no change, though it beat that against devices"}}, "limits": "This is an ideal, clean and static contact to an undoped sheet, unlike a metal that is evaporated straight onto one. The free sheet's edges are moved rigidly, which leaves out the contact's screening of the gap and the mixing of their states. Barriers read from transistors can be far lower. Only pure Fe, Co and Ni have spin, and no charge density wave is looked for, though a contact's free top layer can relax into one. The sheet can shift one thin slab's work function by up to about 0.3 eV.", "caution": "Some of these results are doubtful; see the notes after them.", "definitions": "The electron barrier is the sheet's conduction edge less the Fermi level, and the hole barrier the Fermi level less its valence edge. The spacing is between the two facing planes of atoms. The work of separation parts the two without letting either relax.", "free_sheet": {"structure": "pentagonal", "lattice_A": [5.642, 5.847], "ionisation_energy_eV": 5.971, "electron_affinity_eV": 3.726}, "values": {"electron_barrier_eV": 1.328, "hole_barrier_eV": 0.917, "work_function_of_slab_underside_eV": 5.743, "vacuum_level_change_on_adding_sheet_eV": -0.462, "rigid_work_of_separation_J_per_m2": 4.224, "spacing_between_outer_planes_A": 1.935}, "cells": [{"contact_thickness": "5 planes", "contact_strains": [0.0168, -0.0189], "area_A2": 65.97, "weight": 0.5, "values": {"electron_barrier_eV": 1.305, "hole_barrier_eV": 0.94, "work_function_of_slab_underside_eV": 5.756, "vacuum_level_change_on_adding_sheet_eV": -0.456, "rigid_work_of_separation_J_per_m2": 4.313, "spacing_between_outer_planes_A": 1.929}, "largest_force_eV_per_A": 0.033, "structure_from_learned_potential": {"cell_A": [[5.642, 5.847, 0.0], [-5.642, 5.847, 0.0], [0.0, 0.0, 25.699]], "symbols": ["Se", "Se", "Pd", "Pd", "Se", "Se", "Se", "Se", "Pd", "Pd", "Se", "Se", "Ir", "Ir", "Ir", "Ir", "Ir", "Ir", "Ir", "Ir", "Ir", "Ir", "Ir", "Ir", "Ir", "Ir", "Ir", "Ir", "Ir", "Ir", "Ir", "Ir", "Ir", "Ir", "Ir", "Ir", "Ir", "Ir", "Ir", "Ir", "Ir", "Ir", "Ir", "Ir", "Ir", "Ir", "Ir", "Ir", "Ir", "Ir", "Ir", "Ir", "Ir", "Ir", "Ir", "Ir", "Ir"], "positions_A": [[4.457, 4.802, 18.699], [5.98, 7.913, 18.405], [6.491, 5.67, 17.665], [9.484, 8.703, 17.396], [7.102, 9.316, 16.604], [8.501, 6.567, 16.649], [4.365, 10.678, 18.468], [5.934, 13.524, 18.036], [5.759, 11.608, 16.576], [9.521, 14.372, 17.402], [7.336, 15.204, 16.933], [9.352, 12.01, 16.286], [-0.015, 7.76, 14.578], [1.899, 5.855, 14.61], [3.787, 3.862, 14.583], [-1.881, 5.799, 14.589], [-0.008, 3.906, 14.607], [1.869, 1.932, 14.701], [-3.788, 3.885, 14.585], [-1.866, 2.014, 14.573], [-0.03, -0.013, 14.65], [0.0, 9.744, 12.724], [1.88, 7.795, 12.724], [3.761, 5.847, 12.724], [-1.88, 7.795, 12.724], [0.0, 5.847, 12.724], [1.88, 3.898, 12.724], [-3.761, 5.847, 12.724], [-1.88, 3.898, 12.724], [0.0, 1.949, 12.724], [0.0, 0.0, 10.777], [-3.761, 3.898, 10.777], [-1.88, 1.949, 10.777], [3.761, 3.898, 10.777], [0.0, 7.795, 10.777], [1.88, 5.847, 10.777], [1.88, 1.949, 10.777], [-1.88, 5.847, 10.777], [0.0, 3.898, 10.777], [0.0, 1.949, 8.83], [-3.761, 5.847, 8.83], [-1.88, 3.898, 8.83], [3.761, 5.847, 8.83], [0.0, 9.744, 8.83], [1.88, 7.795, 8.83], [1.88, 3.898, 8.83], [-1.88, 7.795, 8.83], [0.0, 5.847, 8.83], [0.0, 3.898, 7.0], [1.88, 1.949, 7.0], [-1.88, 5.847, 7.0], [-1.88, 1.949, 7.0], [0.0, 0.0, 7.0], [-3.761, 3.898, 7.0], [1.88, 5.847, 7.0], [3.761, 3.898, 7.0], [0.0, 7.795, 7.0]]}, "structure_after_dft": {"cell_A": [[5.642, 5.847, 0.0], [-5.642, 5.847, 0.0], [0.0, 0.0, 25.699]], "symbols": ["Se", "Se", "Pd", "Pd", "Se", "Se", "Se", "Se", "Pd", "Pd", "Se", "Se", "Ir", "Ir", "Ir", "Ir", "Ir", "Ir", "Ir", "Ir", "Ir", "Ir", "Ir", "Ir", "Ir", "Ir", "Ir", "Ir", "Ir", "Ir", "Ir", "Ir", "Ir", "Ir", "Ir", "Ir", "Ir", "Ir", "Ir", "Ir", "Ir", "Ir", "Ir", "Ir", "Ir", "Ir", "Ir", "Ir", "Ir", "Ir", "Ir", "Ir", "Ir", "Ir", "Ir", "Ir", "Ir"], "positions_A": [[4.738, 4.496, 18.877], [5.391, 7.89, 18.838], [6.508, 5.893, 17.648], [10.55, 8.554, 16.932], [7.453, 9.723, 16.179], [8.612, 6.823, 16.665], [5.063, 10.34, 18.626], [5.533, 14.051, 19.298], [5.51, 11.675, 16.584], [9.812, 14.715, 16.892], [7.221, 15.374, 16.893], [9.522, 12.118, 16.278], [0.016, 7.755, 14.534], [1.895, 5.854, 14.641], [3.825, 3.858, 14.637], [-1.91, 5.806, 14.565], [-0.039, 3.88, 14.571], [1.874, 1.925, 14.622], [-3.767, 3.897, 14.544], [-1.886, 2.0, 14.481], [0.012, -0.001, 14.578], [0.0, 9.744, 12.69], [1.88, 7.795, 12.69], [3.761, 5.847, 12.69], [-1.88, 7.795, 12.69], [0.0, 5.847, 12.69], [1.88, 3.898, 12.69], [-3.761, 5.847, 12.69], [-1.88, 3.898, 12.69], [0.0, 1.949, 12.69], [0.0, 0.0, 10.771], [-3.761, 3.898, 10.771], [-1.88, 1.949, 10.771], [3.761, 3.898, 10.771], [0.0, 7.795, 10.771], [1.88, 5.847, 10.771], [1.88, 1.949, 10.771], [-1.88, 5.847, 10.771], [0.0, 3.898, 10.771], [0.0, 1.949, 8.826], [-3.761, 5.847, 8.826], [-1.88, 3.898, 8.826], [3.761, 5.847, 8.826], [0.0, 9.744, 8.826], [1.88, 7.795, 8.826], [1.88, 3.898, 8.826], [-1.88, 7.795, 8.826], [0.0, 5.847, 8.826], [0.0, 3.898, 7.012], [1.88, 1.949, 7.012], [-1.88, 5.847, 7.012], [-1.88, 1.949, 7.012], [0.0, 0.0, 7.012], [-3.761, 3.898, 7.012], [1.88, 5.847, 7.012], [3.761, 3.898, 7.012], [0.0, 7.795, 7.012]]}}, {"contact_thickness": "6 planes", "contact_strains": [0.0168, -0.0189], "area_A2": 65.97, "weight": 0.5, "values": {"electron_barrier_eV": 1.351, "hole_barrier_eV": 0.894, "work_function_of_slab_underside_eV": 5.73, "vacuum_level_change_on_adding_sheet_eV": -0.468, "rigid_work_of_separation_J_per_m2": 4.135, "spacing_between_outer_planes_A": 1.94}, "largest_force_eV_per_A": 0.044, "structure_from_learned_potential": {"cell_A": [[5.642, 5.847, 0.0], [-5.642, 5.847, 0.0], [0.0, 0.0, 27.628]], "symbols": ["Se", "Se", "Pd", "Pd", "Se", "Se", "Se", "Se", "Pd", "Pd", "Se", "Se", "Ir", "Ir", "Ir", "Ir", "Ir", "Ir", "Ir", "Ir", "Ir", "Ir", "Ir", "Ir", "Ir", "Ir", "Ir", "Ir", "Ir", "Ir", "Ir", "Ir", "Ir", "Ir", "Ir", "Ir", "Ir", "Ir", "Ir", "Ir", "Ir", "Ir", "Ir", "Ir", "Ir", "Ir", "Ir", "Ir", "Ir", "Ir", "Ir", "Ir", "Ir", "Ir", "Ir", "Ir", "Ir", "Ir", "Ir", "Ir", "Ir", "Ir", "Ir", "Ir", "Ir", "Ir"], "positions_A": [[4.446, 4.807, 20.628], [5.974, 7.914, 20.337], [6.484, 5.67, 19.596], [9.477, 8.701, 19.333], [7.1, 9.314, 18.54], [8.497, 6.565, 18.583], [4.356, 10.68, 20.398], [5.929, 13.52, 19.969], [5.762, 11.604, 18.51], [9.514, 14.372, 19.337], [7.328, 15.202, 18.866], [9.349, 12.012, 18.22], [-0.015, 7.76, 16.511], [1.899, 5.854, 16.544], [3.787, 3.861, 16.516], [-1.882, 5.798, 16.523], [-0.007, 3.905, 16.54], [1.869, 1.933, 16.635], [-3.79, 3.884, 16.517], [-1.867, 2.015, 16.506], [-0.031, -0.013, 16.585], [0.0, 9.744, 14.655], [1.88, 7.795, 14.655], [3.761, 5.847, 14.655], [-1.88, 7.795, 14.655], [0.0, 5.847, 14.655], [1.88, 3.898, 14.655], [-3.761, 5.847, 14.655], [-1.88, 3.898, 14.655], [0.0, 1.949, 14.655], [0.0, 0.0, 12.722], [-3.761, 3.898, 12.722], [-1.88, 1.949, 12.722], [3.761, 3.898, 12.722], [0.0, 7.795, 12.722], [1.88, 5.847, 12.722], [1.88, 1.949, 12.722], [-1.88, 5.847, 12.722], [0.0, 3.898, 12.722], [0.0, 1.949, 10.77], [-3.761, 5.847, 10.77], [-1.88, 3.898, 10.77], [3.761, 5.847, 10.77], [0.0, 9.744, 10.77], [1.88, 7.795, 10.77], [1.88, 3.898, 10.77], [-1.88, 7.795, 10.77], [0.0, 5.847, 10.77], [0.0, 3.898, 8.831], [1.88, 1.949, 8.831], [-1.88, 5.847, 8.831], [-1.88, 1.949, 8.831], [0.0, 0.0, 8.831], [-3.761, 3.898, 8.831], [1.88, 5.847, 8.831], [3.761, 3.898, 8.831], [0.0, 7.795, 8.831], [0.0, 5.847, 7.0], [1.88, 3.898, 7.0], [-1.88, 7.795, 7.0], [-1.88, 3.898, 7.0], [0.0, 1.949, 7.0], [-3.761, 5.847, 7.0], [1.88, 7.795, 7.0], [3.761, 5.847, 7.0], [0.0, 9.744, 7.0]]}, "structure_after_dft": {"cell_A": [[5.642, 5.847, 0.0], [-5.642, 5.847, 0.0], [0.0, 0.0, 27.628]], "symbols": ["Se", "Se", "Pd", "Pd", "Se", "Se", "Se", "Se", "Pd", "Pd", "Se", "Se", "Ir", "Ir", "Ir", "Ir", "Ir", "Ir", "Ir", "Ir", "Ir", "Ir", "Ir", "Ir", "Ir", "Ir", "Ir", "Ir", "Ir", "Ir", "Ir", "Ir", "Ir", "Ir", "Ir", "Ir", "Ir", "Ir", "Ir", "Ir", "Ir", "Ir", "Ir", "Ir", "Ir", "Ir", "Ir", "Ir", "Ir", "Ir", "Ir", "Ir", "Ir", "Ir", "Ir", "Ir", "Ir", "Ir", "Ir", "Ir", "Ir", "Ir", "Ir", "Ir", "Ir", "Ir"], "positions_A": [[5.401, 4.166, 20.911], [6.175, 8.12, 20.83], [6.528, 5.798, 19.301], [10.488, 8.857, 18.772], [7.468, 9.805, 18.11], [8.732, 6.916, 18.565], [5.178, 10.323, 20.644], [6.437, 13.68, 20.318], [5.66, 11.846, 18.613], [10.238, 14.479, 18.956], [7.96, 15.447, 18.812], [9.73, 12.1, 18.331], [0.006, 7.775, 16.467], [1.884, 5.873, 16.537], [3.796, 3.88, 16.492], [-1.882, 5.814, 16.504], [-0.033, 3.911, 16.522], [1.87, 1.939, 16.583], [-3.781, 3.887, 16.512], [-1.886, 1.986, 16.492], [0.025, -0.016, 16.517], [0.0, 9.744, 14.633], [1.88, 7.795, 14.633], [3.761, 5.847, 14.633], [-1.88, 7.795, 14.633], [0.0, 5.847, 14.633], [1.88, 3.898, 14.633], [-3.761, 5.847, 14.633], [-1.88, 3.898, 14.633], [0.0, 1.949, 14.633], [0.0, 0.0, 12.716], [-3.761, 3.898, 12.716], [-1.88, 1.949, 12.716], [3.761, 3.898, 12.716], [0.0, 7.795, 12.716], [1.88, 5.847, 12.716], [1.88, 1.949, 12.716], [-1.88, 5.847, 12.716], [0.0, 3.898, 12.716], [0.0, 1.949, 10.792], [-3.761, 5.847, 10.792], [-1.88, 3.898, 10.792], [3.761, 5.847, 10.792], [0.0, 9.744, 10.792], [1.88, 7.795, 10.792], [1.88, 3.898, 10.792], [-1.88, 7.795, 10.792], [0.0, 5.847, 10.792], [0.0, 3.898, 8.857], [1.88, 1.949, 8.857], [-1.88, 5.847, 8.857], [-1.88, 1.949, 8.857], [0.0, 0.0, 8.857], [-3.761, 3.898, 8.857], [1.88, 5.847, 8.857], [3.761, 3.898, 8.857], [0.0, 7.795, 8.857], [0.0, 5.847, 7.044], [1.88, 3.898, 7.044], [-1.88, 7.795, 7.044], [-1.88, 3.898, 7.044], [0.0, 1.949, 7.044], [-3.761, 5.847, 7.044], [1.88, 7.795, 7.044], [3.761, 5.847, 7.044], [0.0, 9.744, 7.044]]}}], "notes_on_the_results": {"notes": ["in the first cell, the atoms of the sheet's lowest plane lie from 1.60 to 2.32 Å over the contact's top plane, and the barriers are means over places that differ by up to 0.26 eV", "in the second cell, the atoms of the sheet's lowest plane lie from 1.60 to 2.30 Å over the contact's top plane, and the barriers are means over places that differ by up to 0.19 eV", "a bond in the sheet has changed by over 10%, so the barriers only say where the free sheet's edges would lie"]}, "run_times": ["starting structure from the learned potential PET-MAD, 2 runs (57 to 66 atoms): 56 to 61 s each on 16 vCPUs (Intel Xeon).", "r²SCAN+rVV10 relaxation in our DFT code, 3 runs (57 to 66 atoms): 962 to 2,469 s each on 16 vCPUs (AMD EPYC, Intel Xeon).", "r²SCAN+rVV10 single point in our DFT code, 2 runs (57 to 66 atoms): 248 to 333 s each on 16 vCPUs (Intel Xeon).", "r²SCAN+rVV10 single points on the whole and its two parts in our DFT code, 2 runs (57 to 66 atoms): 146 to 284 s each on 16 vCPUs (AMD EPYC, Intel Xeon)."]}